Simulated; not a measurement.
{"formula": "Ga4SbAs3", "space_group": "P-43m", "property": "point defect", "of": {"defect": "interstitial Sb"}, "method": {"name": "r²SCAN+rVV10 supercell at one k-point, searched from several starting structures in PBEsol, corrected for its size, and set against HSE06's band edges, with the energies of the states that are stable or nearly so from a larger supercell of 96 atoms", "program": "VASP 6.6.1, with our DFT code for the band edges and the permittivity, and pydefect 0.10.1 for the correction", "known_error": "This sort of defect wasn't checked systematically, but donors' levels deeper than 0.1 eV were 0.4 eV from measured ones on average, and anion vacancies' 0.6 eV; formation energies were 0.5 eV off for Schottky and Frenkel pairs, nearly all in halides, and a like calculation of neutral oxygen vacancies was 0.8 eV off; those tests had no larger supercell."}, "notes": ["Charges from +3 to −3 were calculated, in a supercell of 48 atoms whose images lie 10.0 Å apart. There, at one mean-value k-point, away from Γ, VASP relaxed 49 defect structures with PBEsol, and then, with r²SCAN+rVV10, the best at each charge that the defect held. A relaxation stops, often at its first step in the second functional, once it is predicted to gain under 4 meV more in the first or 8 meV in the second, and that gain is counted. One that runs out of steps may have up to 50 meV left. The size correction (after Kumagai and Oba) uses a static permittivity of 13.4, from our DFT code's perturbation theory with r²SCAN. That functional gives this crystal a direct gap of only 0.49 eV, so the permittivity is a rough one, from a coarse k-mesh that avoids the points of high symmetry.", "The remaining notes are on the crystal's structure and ground state.", "With spin–orbit coupling a gap in r²SCAN+rVV10 is usually too narrow, so it needn't be nearer the real one than the gap without."], "caution": "Some of these results are doubtful; see the notes after them.", "values": {"host_band_gap_eV": 0.83, "stable_charges": [1, 0, -1], "transition_levels": [{"charges": "+1/0", "above_valence_band_eV": 0.53, "below_conduction_band_eV": 0.3}, {"charges": "0/-1", "above_valence_band_eV": 0.69, "below_conduction_band_eV": 0.14}], "formation_energy_with_fermi_level_at_valence_band_top_eV": {"+3": 3.73, "+2": 3.53, "+1": 3.27, "0": 3.79, "-1": 4.48}, "formation_energy_with_fermi_level_in_mid_gap_eV": 3.68, "growth_for_these_energies": {"favours_the_defect": "most", "chemical_potentials_from_elements_at_0_K_eV": {"Sb": 0.0}, "in_equilibrium_with": ["the phases into which the crystal would decompose, in its place", "elemental Sb"]}, "opposite_growth": {"chemical_potentials_from_elements_at_0_K_eV": {"Sb": -0.41}, "in_equilibrium_with": ["the phases into which the crystal would decompose, in its place", "elemental Ga", "solid GaAs from the Materials Project"], "adds_to_formation_energy_eV": 0.41}, "unpaired_electrons": {"+1": 0, "0": 1, "-1": 0}, "capture_of_a_carrier": {"charge_before": 0, "captures": "hole", "zero_phonon_line_eV": 0.52, "relaxation_energy_eV": 0.5, "mean_phonon_energy_meV": null, "huang_rhys_factor": null, "classical_barrier_to_nonradiative_capture_eV": null, "emission_peak_if_radiative_eV": null, "emission_width_at_300_K_eV": null}}, "structure": {"cell": {"a": 5.764}, "sites": [["Ga", "4e", 0.2584, 0.2584, 0.2584], ["Sb", "1a", 0, 0, 0], ["As", "3c", 0, 0.5, 0.5]], "relaxed_in": "r²SCAN+rVV10", "starting_structure": "an ordered model of a disordered alloy, made by putting other elements into a structure from the Materials Project or the Crystallography Open Database and relaxing it with the learned potential PET-OMat"}, "ground_state": {"method": "r²SCAN+rVV10", "program": "our DFT code", "energy_above_hull_meV_per_atom": 29, "magnetic_order": "none"}, "notes_on_the_results": {"notes": ["Aligned by the mean electrostatic potential, HSE06's valence-band top lies 0.15 eV below r²SCAN+rVV10's, and its conduction-band bottom 0.24 eV above r²SCAN+rVV10's, whose gap is 0.45 eV with the supercell's settings. These values leave out spin–orbit coupling, which narrows the ground state's gap by 0.14 eV. Unless it is said below, a deep level stays put while those edges move, so its depth changes by that edge's shift.", "With r²SCAN+rVV10, VASP also relaxed the states that are stable or nearly so in a larger supercell, of 96 atoms whose images lie 14.1 Å apart, and corrected them likewise. That changed their energies by −0.07 eV at +2, −0.05 eV at +1, +0.12 eV at 0, +0.08 eV at 0 with the hole trapped and +0.16 eV at −1. The results include those changes, while the structures, the relaxation that follows a capture and any other state's energy are the first cell's. Counting from the valence-band top, the first cell alone gave (+1/0) at 0.35 eV; (0/−1) at 0.64 eV. A still larger cell might move (+1/0) by up to as much again, either way.", "At a charge of −1, it has 2 Ga at 2.49 to 2.53 Å and 1 As at 2.50 Å, and one As atom has moved 1.5 Å away from it. At a charge of 0, with one unpaired electron and 47% of the atoms' spin on one Sb, it has 1 As at 2.47 Å and 2 Ga at 2.54 to 2.57 Å, and one As atom has moved 1.5 Å away from it. At a charge of +1, it has 1 As at 2.53 Å and 3 Ga at 2.58 to 2.65 Å, and one As atom has moved 2.1 Å away from it.", "At a charge of +3 it or the atoms near it can rearrange, but the best such structure that was found misses being stable by 0.47 eV where it comes nearest: it has 4 Ga at 2.83 Å, 4 As at 2.87 to 2.94 Å and 2 Sb at 3.01 Å.", "These energies put the crystal 29 meV per atom above its competing phases of other formulas, which is within the functional's error, so it is taken as level with them, which narrows the chemical potentials' range or fixes them.", "At a charge of 0 the defect can capture a hole from the valence-band top, which frees 0.52 eV. The atoms then rearrange, by 51.4 amu^½ Å in mass-weighted distance, and give 0.50 eV to phonons, so the emission peaks at 0.02 eV. Of that relaxation, 0.07 eV is the correction for the cell's size, mostly for the ions' polarisation beyond it. The motion and its forces are only those within the cell. An atom moves by 1.5 Å or more, so that distance is too long if a like site lies nearer. By the forces that set off that motion, the phonons' mean energy is 10 meV, and so the Huang–Rhys factor is 49. That makes the band 0.17 eV wide at half its height in the cold, and 0.38 eV at 300 K. The two states' parabolas cross 0.00 eV up, which is the classical barrier to capture without light. Any error in HSE06's gap passes into these energies. One pair of parabolas doesn't describe so long a move, so the phonons' energy, the Huang–Rhys factor and the barrier can't be trusted. By these energies so much of what the capture frees goes to phonons that it would hardly give light, so its peak and width are only for information. In our tests in GaN, this method's emission peaks were 0.15 to 0.9 eV too low.", "With the Fermi level at the valence-band top, the formation energy is 6.64 eV at a charge of −2 and 7.74 eV at −3. By these runs those charges are never stable, and in a larger cell the defect may not keep them.", "The size correction reaches 1.9 eV in the first supercell, so the energy at a charge of +3 is less sure. The level (0/−1) lies inside r²SCAN's own conduction band, and would leave the gap if it moved with that edge to HSE06's. The charge 0 is stable by only 0.08 eV, which is within this method's error, so it may not be stable at all. Each charge's spin was chosen in PBEsol, at a k-point that splits degenerate levels, so a higher one may be the true one. Only its likeliest places were calculated, so a lower one may have been missed. At a charge of +1 it has pushed one As so far that it may have taken that atom's site, and left that atom as the interstitial. The two may then cost less apart. Only the nearest neighbours are listed, so longer bonds may be left out.", "The remaining notes are on the crystal's structure and ground state.", "In r²SCAN+rVV10, a gap as narrow as this crystal's is often half the real one, or less."]}, "run_times": {"this_property": ["Our DFT code, r²SCAN single point, 2 runs (8 atoms): 6 s (54 k-points) and 8 s (256 k-points) on 4 vCPUs (AMD EPYC).", "Our DFT code, r²SCAN single point with band energies, 3 runs (8 atoms): from 4 s (5×5×5 k-mesh, bands at 4 k-points) to 14 s (128 k-points, bands at 48 k-points) on 4 vCPUs (AMD EPYC), summing to 25 s.", "Our DFT code, HSE06 single point with band energies (8 atoms, 5×5×5 k-mesh, bands at 1 k-point): 26 s on 16 vCPUs (AMD EPYC).", "Our DFT code, r²SCAN DFPT permittivity and Born charges with their ground state (8 atoms, 54 k-points): 3.7 min on 4 vCPUs (Intel Xeon Platinum 8259CL).", "Our DFT code, r²SCAN DFPT Γ-point phonons with their ground state (8 atoms, 54 k-points): 6.3 min on 4 vCPUs (AMD EPYC 9R45).", "pydefect, finite-size charge corrections, 62 runs: 2 to 3 s each on 4 vCPUs (AMD EPYC), summing to 2.4 min.", "Its runs, timed or not, include those on the perfect crystal, and any on an element, but not those behind its hull of competing phases."]}}